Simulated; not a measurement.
{"formula": "MgBeSi2As4", "space_group": "I-4", "property": "Seebeck coefficient against doping and temperature", "of": {"carriers": "electrons"}, "method": {"name": "Boltzmann equation at a constant relaxation time, on HSE06's bands with spin–orbit coupling, as our own script fitted them to its levels and r²SCAN's", "program": "The DFT code and BoltzTraP2 26.3.1", "known_error": "In our only tests with gaps over 1 eV in r²SCAN, on three oxides and TiCoSb, whose gaps reach 2.2 eV, it fell short of all 14 measured coefficients, typically by a third."}, "notes": ["BoltzTraP2 interpolated the bands from 345 k-points that symmetry leaves distinct, and misses further points near the edges by about 1 meV.", "Each mass is that of one parabolic band with as many electrons and the same conductivity or Seebeck coefficient.", "The values without an axis are for grains of all orientations side by side.", "While one sign of carrier conducts, the coefficient depends on how the relaxation time changes with energy, and not on its length. The second set of values has scattering in proportion to the density of states, which in doped crystals missed measurements by more, nearly always falling short, and sometimes had the wrong sign.", "Doping only moves the Fermi level in the static crystal's bands, which is crude at 10²¹ per cm³. Phonon drag and polarons are left out, and whether the crystal can be so doped or so heated isn't calculated.", "The remaining notes are on the crystal's structure and ground state.", "The gap in r²SCAN is typically 20 to 30% too narrow, by our tests."], "caution": "Some of these results are doubtful; see the notes after them.", "values": {"net_doping_per_cm3": [1e+18, 1e+19, 1e+20, 1e+21], "seebeck_coefficient_microvolt_per_K": {"300 K": [-382, -199, -104, -41], "600 K": [-528, -337, -185, -82], "900 K": [-624, -428, -250, -117]}, "seebeck_coefficient_with_scattering_by_density_of_states_microvolt_per_K": {"300 K": [-318, -137, -16, -12], "600 K": [-415, -222, -69, -23], "900 K": [-489, -294, -123, -38]}, "seebeck_coefficient_by_axis_microvolt_per_K": {"a": {"300 K": [-378, -195, -95, -44], "600 K": [-517, -326, -176, -87], "900 K": [-616, -421, -247, -125]}, "c": {"300 K": [-397, -217, -130, -37], "600 K": [-566, -374, -209, -69], "900 K": [-645, -448, -261, -98]}}, "conductivity_over_relaxation_time_1e18_per_ohm_m_s": {"300 K": [0.076, 0.75, 7.2, 58], "600 K": [0.071, 0.71, 6.8, 56], "900 K": [0.066, 0.66, 6.3, 54]}, "conductivity_over_relaxation_time_by_axis_1e18_per_ohm_m_s": {"a": {"300 K": [0.093, 0.92, 8.1, 60], "600 K": [0.083, 0.82, 7.5, 59], "900 K": [0.073, 0.73, 6.9, 58]}, "c": {"300 K": [0.04, 0.41, 5.2, 55], "600 K": [0.048, 0.48, 5.4, 51], "900 K": [0.051, 0.51, 5.3, 46]}}, "undoped_seebeck_coefficient_microvolt_per_K": {"900 K": -232}, "undoped_seebeck_coefficient_with_scattering_by_density_of_states_microvolt_per_K": {"900 K": -622}, "undoped_seebeck_coefficient_by_axis_microvolt_per_K": {"a": {"900 K": -293}, "c": {"900 K": -82}}, "undoped_conductivity_over_relaxation_time_1e18_per_ohm_m_s": {"900 K": 0.00019}, "undoped_conductivity_over_relaxation_time_by_axis_1e18_per_ohm_m_s": {"a": {"900 K": 0.0002}, "c": {"900 K": 0.00016}}, "undoped_carriers_of_each_sign_per_cm3": {"900 K": 1800000000000000.0}, "fermi_level_above_the_conduction_band_bottom_eV": {"300 K": [-0.05, 0.03, 0.15, 0.39], "600 K": [-0.16, -0.04, 0.12, 0.37], "900 K": [-0.31, -0.13, 0.07, 0.35]}, "conductivity_mass_in_electron_masses": {"300 K": [0.37, 0.38, 0.39, 0.48], "600 K": [0.4, 0.4, 0.42, 0.5], "900 K": [0.43, 0.43, 0.44, 0.52]}, "seebeck_mass_in_electron_masses": {"300 K": [0.42, 0.44, 0.81, 1.4], "600 K": [0.65, 0.68, 0.9, 1.4], "900 K": [0.92, 0.93, 1.1, 1.5]}, "highest_power_factor_over_relaxation_time_1e10_W_per_m_K2_s": {"300 K": 11, "600 K": 37, "900 K": 74}, "doping_at_that_power_factor_per_cm3": {"300 K": 7e+20, "600 K": 1e+21, "900 K": 1e+21}, "seebeck_coefficient_at_that_power_factor_microvolt_per_K": {"300 K": -50, "600 K": -82, "900 K": -117}, "with_a_coefficient_of_at_least_100_microvolt_per_K": {"highest_power_factor_over_relaxation_time_1e10_W_per_m_K2_s": {"300 K": 8.1, "600 K": 36}, "doping_at_that_power_factor_per_cm3": {"300 K": 1e+20, "600 K": 6e+20}, "seebeck_coefficient_at_that_power_factor_microvolt_per_K": {"300 K": -100, "600 K": -101}}, "gap_of_these_bands_eV": 1.69}, "structure": {"cell": {"a": 5.576, "c": 10.884}, "sites": [["Mg", "2a", 0, 0, 0], ["Be", "2c", 0, 0.5, 0.25], ["Si", "2b", 0, 0, 0.5], ["Si", "2d", 0, 0.5, 0.75], ["As", "8g", 0.2299, 0.2408, 0.3665]], "relaxed_in": "r²SCAN", "starting_structure": "a calculated one from the Open Quantum Materials Database"}, "ground_state": {"method": "r²SCAN", "program": "dft", "energy_above_hull_meV_per_atom": 47, "magnetic_order": "none"}, "notes_on_the_results": {"notes": ["The bands are r²SCAN's, corrected by a fit to HSE06's own levels at 46 k-points. Near the edges the fit misses a point that is left out of it by about 1 meV, on average.", "The bands have a gap of 1.69 eV, against a gap of 1.38 eV in r²SCAN with spin–orbit coupling.", "Within 0.3 eV of their bottom, the conduction bands have minima at Γ (one valley), at a point near k = (0.14, 0, 1) (4 valleys, 0.14 eV higher), at the zone-boundary point k = (0.5, 0.5, 0) (2 valleys, 0.25 eV higher), at a point near k = (0.06, 0.04, 0.99) (4 valleys, in one spin–orbit branch, 0.29 eV higher) and further off at other points. Here k is in the reciprocal axes of the conventional cell. Valleys with a barrier of under 15 meV between them count as one. Where the coupling parts the spins, a valley that is named for a point may lie beside it.", "The undoped values hang on the gap, and the coefficient above all on the assumption that electrons and holes have the same relaxation time. At 900 K they hold only for a perfect crystal, since a real one's defects can outnumber so few carriers. At 900 K the coefficient can be tens of μV/K off, since the sums count no state over 18 kT from the Fermi level. At 300 and 600 K the gap is too wide for the sums to give them.", "The highest power factor is sought among the dopings of 10¹⁷ to 10²¹ per cm³ that give the coefficient the carriers' own sign, and leave the Fermi level within 0.5 eV of the gap. At 600 and 900 K it is still rising at one of those limits. At 300 and 600 K its coefficient is under 100 μV/K in size, so the carriers' own conduction of heat would leave a poor thermoelectric."]}, "run_times": {"this_property": ["r²SCAN+SOC single point with band energies, 4 runs (8 atoms, 4×4×4 k-mesh): from 13 s (bands at 39 k-points) to 33 s (bands at 166 k-points) on 16 vCPUs (AMD EPYC), summing to 92 s.", "r²SCAN+SOC single point with band energies, 2 runs (8 atoms, 4×4×4 k-mesh): 17 s (bands at 3 k-points) and 20 s (bands at 8 k-points) on 4 vCPUs (AMD EPYC).", "Gaussian-process model of a hybrid's correction to the bands, 3 runs: 2 s each on 4 vCPUs (AMD EPYC), summing to 6 s.", "HSE06+SOC single point with band energies, 2 runs (8 atoms, 32 k-points, light settings): 87 s (bands at 17 k-points) and 2.0 min (bands at 21 k-points) on 16 vCPUs (AMD EPYC).", "BoltzTraP2, band interpolation and Boltzmann transport (8 atoms, 14 bands, 345 irreducible k-points): 23 s on 4 vCPUs (AMD EPYC).", "BoltzTraP2, band interpolation and search for valleys (8 atoms, 14 bands, 345 irreducible k-points): 23 s on 4 vCPUs (AMD EPYC).", "Together these used 85 vCPU-minutes."]}}